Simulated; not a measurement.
{"material": "amorphous Sb₁₉Te₈₁", "family": "selector and phase-change alloys", "design": {"base": "Te", "second": "Sb", "second_percent": 19, "third": null, "third_percent": 0, "fourth": null, "fourth_percent": 0}, "nominal_atomic_percent": {"Sb": 19.0, "Te": 81.0}, "method": "A learned potential (a NEP) cooled 6 melts of about 99 atoms (starting temperature 1200 K) at 0.7 to 2.1 K/ps, under 0.3 GPa, and another, PET-MAD, annealed them. r²SCAN+rVV10 then relaxed each glass's atoms and volume at 0 K. The melts were cooled under a load, which was chosen to bring six trial glasses near their measured densities. So fast a quench leaves more disorder than a real glass has, and the composition may really crystallise or unmix. VASP then calculated the cells in r²SCAN+rVV10 at one k-point, without spin. A cell counts as relaxed if no force is over 0.15 eV/Å. A learned potential proposes how the ions follow a strain or a field, and directions in which it slides are pinned. That can leave one cell's modulus a fifth too high. The moduli are Voigt's averages, an upper bound. Neighbours are counted within 0.4 Å of the sum of their covalent radii but not across four-membered rings, and their means are over the atoms. The mean bond length averages each kind of bond's median. The formation energy is from the elements' crystals and molecules, whose runs had their own cutoff and k-meshes, with no correction. The electrons' responses are plain r²SCAN's. The spectrum is of independent electrons on a finer mesh, with the empty bands raised by HSE06's shift. Tauc's line is fitted where α is 100,000 to 400,000 per cm. The index is at 1550 nm, from that spectrum alone. The index leaves out the defects' absorption, below the Tauc gap or under 0.25 eV in r²SCAN. A nearly gapless cell's index can be a fifth from the others'.", "check_against_measurements": {"summary": "Against measurements on chalcogenide films and glasses, this method's mean error, and its root-mean-square error in a change, were: density 3% low and 4% (32 cases, and 1 with no value); Young's modulus 14% low and 20% (32 cases); index 7% high and 11% (18 cases); dielectric constant κ 4% high and 24% (8 cases, and 2 with no value); Tauc gap 22% low and 29% (27 cases). Over amorphous materials of all sorts, they were 1% high and 2% for 50 bond lengths, and 1% high and 13% for 53 coordination numbers. Between like materials the Tauc gap did no better than predicting no change. There were too few cases to judge dielectric constant κ. No formation energy or thermal conductivity was compared.", "properties": {"density": {"bar": "met", "least_change_taken_as_resolved": "10%"}, "Young's modulus": {"bar": "missed, with an error in a change of 20%, against a bar of 13% and 44% for predicting no change", "least_change_taken_as_resolved": "22%"}, "refractive index": {"bar": "missed, with an error in a change of 11%, against a bar of 3.5% and 22% for predicting no change", "least_change_taken_as_resolved": "13%"}, "mean bond length": {"bar": "missed, with an error in a change of 2.7% among films, against a bar of 2% and 22% for predicting no change", "least_change_taken_as_resolved": "4%"}, "mean coordination number": {"bar": "missed, with an error in a change of 13% (15% among films), against a bar of 10% and 69% for predicting no change", "least_change_taken_as_resolved": "17%"}}, "failed": {"Tauc gap, between like materials": "an error in a change of 29%, against a bar of 9% and 24% for predicting no change"}}, "remarks": ["Tauc's line is fitted to the cells' mean r²SCAN spectrum of independent electrons, raised by that much, where α is 100,000 to 400,000 cm⁻¹."], "caution": "Some of these results are doubtful; see the notes after them.", "density_g_per_cm3": {"mean": 5.816, "standard_error": 0.033, "cells": 5}, "youngs_modulus_gpa": {"mean": 20.29, "standard_error": 0.622, "cells": 5}, "refractive_index": {"mean": 5.089, "standard_error": 0.177, "cells": 3}, "tauc_gap_ev": {"mean": 0.599, "standard_error": 0.053, "cells": 3}, "mean_coordination": {"mean": 2.475, "standard_error": 0.024, "cells": 5}, "mean_bond_length_angstrom": {"mean": 2.884, "standard_error": 0.003, "cells": 5}, "formation_energy_ev_per_atom": {"mean": 0.062, "standard_error": 0.001, "cells": 5}, "reuss_lower_bound_on_youngs_modulus_gpa": 18.628, "neighbours": {"Sb": {"Te": {"number": 3.383, "median_distance_angstrom": 2.907}}, "Te": {"Sb": {"number": 0.789, "median_distance_angstrom": 2.907}, "Te": {"number": 1.474, "median_distance_angstrom": 2.86}}}, "spectrum": {"note": "Near and below the gap it includes the defect states that so fast a quench leaves.", "photon_energy_ev": [0.1, 0.6, 1.1, 1.6, 2.1, 2.6, 3.1, 3.6], "epsilon_2": [0.0, 8.153, 11.623, 21.07, 24.762, 22.785, 18.331, 13.46]}, "notes_on_the_results": {"remarks": ["4 of the 6 melts showed Bragg peaks at first, and ended amorphous only when cooled again, faster.", "1 of the 6 melts ended with crystallites or stacked layers, and is left out.", "Cell 2 gave no response to a field. Its gap in r²SCAN is under 0.25 eV, which is too narrow for a finite field.", "Cell 3 gave no response to a field. Its gap in r²SCAN is under 0.25 eV, which is too narrow for a finite field.", "Cell 4 gave no response to a field. Its gap in r²SCAN is under 0.25 eV, which is too narrow for a finite field.", "HSE06's highest filled and lowest empty levels at Γ, which may be a defect's, lie 0.56, 0.36, 0.45 eV apart in the cells. It puts the six levels on each side of the gap 0.26 eV further apart, on average, than r²SCAN does.", "The cells' own indices are 5.065, 4.787, 5.400, and those cells' mean density is 5.790 g/cm³.", "These cells' mean spectrum absorbs at the index's wavelength (α is about 50,000 cm⁻¹), so that figure is the real part."]}, "run_times": ["melt and quench on a learned NEP in LAMMPS, and an anneal on PET-MAD-S 1.6, 6 runs (97 to 104 atoms): 943 to 1,326 s each on 4 vCPUs (AMD EPYC).", "r²SCAN+rVV10 relaxation in VASP, 5 runs (97 to 103 atoms): 716 to 2,687 s each on 16 vCPUs (AMD EPYC, Intel Xeon).", "a step, with no result, 3 runs: 86 to 135 s each on 16 vCPUs (AMD EPYC).", "r²SCAN+rVV10 elastic constants in VASP, 5 runs (97 to 103 atoms): 899 to 3,066 s each on 16 vCPUs (AMD EPYC, Intel Xeon).", "HSE06 levels in VASP, 3 runs (97 to 103 atoms): 186 to 284 s each on 16 vCPUs (AMD EPYC).", "r²SCAN optical spectrum in VASP, 3 runs (97 to 103 atoms): 753 to 927 s each on 16 vCPUs (AMD EPYC)."]}